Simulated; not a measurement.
{"series": "CH₃OH splitting across Si–N in amorphous films", "what_changes": "the film", "about": "These values are gathered from the members' own records, and the series may have further members that aren't given here. A pair of members is compared in the methods that have both. The methods disagree on it if two put it in opposite orders, each by more than any stated margin, and it's otherwise too close to tell if one is within that margin. Signs are counted likewise. A percentage is null where the mean size is within the margin. Agreement between methods doesn't show that they're right.", "quantities": [{"quantity": "the lowest top over the free gas, in eV", "methods_and_checks": ["Plane-wave PAW DFT in VASP 6.6.1, at Γ, in periodic amorphous cells with no surface, which a learned potential quenched or annealed and DFT relaxed. The learned potential PET-MAD searched the bonds, and r²SCAN+rVV10 repeated a few. The other methods are single points at its structures. A molecule H–Y splits across a bond M–X, to give M–Y and X–H. It reacts, with no second one to help it, and energies have no zero-point term. A top is a path's highest saddle, and its barrier counts from the lowest minimum found before it, inside the film. A lowest value is among the few bonds that DFT repeated, and a typical one is a mean over about three near the potential's median. Energies over the free gas include the strain of making room in a cell of fixed volume, which a surface would spare, and which can outweigh the bonds' own energies in a dense film or for a large molecule. At a metal, Y usually ends among several cations, of which M is only one and needn't be the nearest, so a film's different bonds can give much the same products. In a silicate X may have no second Si, so that the reaction there cuts no bridge between two Si. These reactions missed our thin check against measurements: the lowest energies of reaction were about 1.1 eV (530%) too low, the measured ones lay between our lowest and typical ones, and one of three orders was wrong. In small molecules all four functionals put such tops about 0.2 eV (15%) under CCSD(T)'s, so their agreement doesn't bound the error. A typical value is also unsure by about 0.2 eV (11 to 27%), from the choice of bonds. In films with a metal, a harder search moved values by up to 0.4 eV (about half their size), and a large molecule's typical ones by far more."], "members": [{"member": "amorphous SiBCN with 8% H", "r²SCAN+rVV10": -0.65, "r²SCAN": -0.23, "rev-vdW-DF2": -0.49, "PBE0-D3(BJ)": -0.62}, {"member": "amorphous SiOCN with 11% H", "note": "M and X stay bonded.", "r²SCAN+rVV10": 0.04, "r²SCAN": 0.41, "rev-vdW-DF2": 0.05, "PBE0-D3(BJ)": 0.12}, {"member": "amorphous Si₂N₂O", "note": "M and X stay bonded.", "r²SCAN+rVV10": 0.9, "r²SCAN": 1.42, "rev-vdW-DF2": 0.96, "PBE0-D3(BJ)": 0.89}, {"member": "hydrogenated amorphous silicon carbonitride (SiCN:H) with 39% H", "note": "M and X stay bonded.", "r²SCAN+rVV10": 0.34, "r²SCAN": 0.68, "rev-vdW-DF2": 0.39, "PBE0-D3(BJ)": 0.38}, {"member": "hydrogenated amorphous silicon nitride (SiN:H) with 20% H", "note": "Of the 5 bonds studied, the molecule falls apart with no barrier once it's put there at 1. The lowest start with no barrier lies about 0.1 eV over the free gas, in r²SCAN+rVV10."}], "agreement": {"margin": 0.1, "all methods": {"on_each_member's_sign": {"agree": 3, "disagree": 0, "too_close_to_tell": 1}, "on_each_pair's_order": {"agree": 6, "disagree": 0}}, "r²SCAN against r²SCAN+rVV10": {"on_each_member's_sign": {"agree": 3, "disagree": 0, "too_close_to_tell": 1}, "on_each_pair's_order": {"agree": 6, "disagree": 0}, "mean_difference": 0.412, "mean_absolute_difference_as_percent_of_the_mean_size": 85.5, "mean_absolute_difference_in_changes_between_members_as_percent_of_their_mean_size": 11.9}, "rev-vdW-DF2 against r²SCAN+rVV10": {"on_each_member's_sign": {"agree": 3, "disagree": 0, "too_close_to_tell": 1}, "on_each_pair's_order": {"agree": 6, "disagree": 0}, "mean_difference": 0.07, "mean_absolute_difference_as_percent_of_the_mean_size": 14.5, "mean_absolute_difference_in_changes_between_members_as_percent_of_their_mean_size": 9.3}, "PBE0-D3(BJ) against r²SCAN+rVV10": {"on_each_member's_sign": {"agree": 3, "disagree": 0, "too_close_to_tell": 1}, "on_each_pair's_order": {"agree": 6, "disagree": 0}, "mean_difference": 0.035, "mean_absolute_difference_as_percent_of_the_mean_size": 8.3, "mean_absolute_difference_in_changes_between_members_as_percent_of_their_mean_size": 5.7}}}, {"quantity": "the barrier at the bond with the lowest top, in eV", "methods_and_checks": ["Plane-wave PAW DFT in VASP 6.6.1, at Γ, in periodic amorphous cells with no surface, which a learned potential quenched or annealed and DFT relaxed. The learned potential PET-MAD searched the bonds, and r²SCAN+rVV10 repeated a few. The other methods are single points at its structures. A molecule H–Y splits across a bond M–X, to give M–Y and X–H. It reacts, with no second one to help it, and energies have no zero-point term. A top is a path's highest saddle, and its barrier counts from the lowest minimum found before it, inside the film. A lowest value is among the few bonds that DFT repeated, and a typical one is a mean over about three near the potential's median. Energies over the free gas include the strain of making room in a cell of fixed volume, which a surface would spare, and which can outweigh the bonds' own energies in a dense film or for a large molecule. At a metal, Y usually ends among several cations, of which M is only one and needn't be the nearest, so a film's different bonds can give much the same products. In a silicate X may have no second Si, so that the reaction there cuts no bridge between two Si. These reactions missed our thin check against measurements: the lowest energies of reaction were about 1.1 eV (530%) too low, the measured ones lay between our lowest and typical ones, and one of three orders was wrong. In small molecules all four functionals put such tops about 0.2 eV (15%) under CCSD(T)'s, so their agreement doesn't bound the error. A typical value is also unsure by about 0.2 eV (11 to 27%), from the choice of bonds. In films with a metal, a harder search moved values by up to 0.4 eV (about half their size), and a large molecule's typical ones by far more."], "members": [{"member": "amorphous SiBCN with 8% H", "r²SCAN+rVV10": 0.43, "r²SCAN": 0.42, "rev-vdW-DF2": 0.45, "PBE0-D3(BJ)": 0.43}, {"member": "amorphous SiOCN with 11% H", "note": "M and X stay bonded.", "r²SCAN+rVV10": 1.03, "r²SCAN": 1.03, "rev-vdW-DF2": 0.97, "PBE0-D3(BJ)": 1.11}, {"member": "amorphous Si₂N₂O", "note": "M and X stay bonded.", "r²SCAN+rVV10": 1.05, "r²SCAN": 1.05, "rev-vdW-DF2": 0.99, "PBE0-D3(BJ)": 1.07}, {"member": "hydrogenated amorphous silicon carbonitride (SiCN:H) with 39% H", "note": "M and X stay bonded.", "r²SCAN+rVV10": 0.92, "r²SCAN": 0.94, "rev-vdW-DF2": 0.94, "PBE0-D3(BJ)": 0.94}, {"member": "hydrogenated amorphous silicon nitride (SiN:H) with 20% H", "note": "Of the 5 bonds studied, the molecule falls apart with no barrier once it's put there at 1."}], "agreement": {"margin": 0.1, "all methods": {"on_each_member's_sign": {"agree": 4, "disagree": 0}, "on_each_pair's_order": {"agree": 3, "disagree": 0, "too_close_to_tell": 3}}, "r²SCAN against r²SCAN+rVV10": {"on_each_member's_sign": {"agree": 4, "disagree": 0}, "on_each_pair's_order": {"agree": 4, "disagree": 0, "too_close_to_tell": 2}, "mean_difference": 0.0025, "mean_absolute_difference_as_percent_of_the_mean_size": 0.9, "mean_absolute_difference_in_changes_between_members_as_percent_of_their_mean_size": 4.6}, "rev-vdW-DF2 against r²SCAN+rVV10": {"on_each_member's_sign": {"agree": 4, "disagree": 0}, "on_each_pair's_order": {"agree": 3, "disagree": 0, "too_close_to_tell": 3}, "mean_difference": -0.02, "mean_absolute_difference_as_percent_of_the_mean_size": 4.7, "mean_absolute_difference_in_changes_between_members_as_percent_of_their_mean_size": 16.2}, "PBE0-D3(BJ) against r²SCAN+rVV10": {"on_each_member's_sign": {"agree": 4, "disagree": 0}, "on_each_pair's_order": {"agree": 5, "disagree": 0, "too_close_to_tell": 1}, "mean_difference": 0.03, "mean_absolute_difference_as_percent_of_the_mean_size": 3.5, "mean_absolute_difference_in_changes_between_members_as_percent_of_their_mean_size": 12.2}}}, {"quantity": "the lowest energy of reaction, in eV", "methods_and_checks": ["Plane-wave PAW DFT in VASP 6.6.1, at Γ, in periodic amorphous cells with no surface, which a learned potential quenched or annealed and DFT relaxed. The learned potential PET-MAD searched the bonds, and r²SCAN+rVV10 repeated a few. The other methods are single points at its structures. A molecule H–Y splits across a bond M–X, to give M–Y and X–H. It reacts, with no second one to help it, and energies have no zero-point term. A top is a path's highest saddle, and its barrier counts from the lowest minimum found before it, inside the film. A lowest value is among the few bonds that DFT repeated, and a typical one is a mean over about three near the potential's median. Energies over the free gas include the strain of making room in a cell of fixed volume, which a surface would spare, and which can outweigh the bonds' own energies in a dense film or for a large molecule. At a metal, Y usually ends among several cations, of which M is only one and needn't be the nearest, so a film's different bonds can give much the same products. In a silicate X may have no second Si, so that the reaction there cuts no bridge between two Si. These reactions missed our thin check against measurements: the lowest energies of reaction were about 1.1 eV (530%) too low, the measured ones lay between our lowest and typical ones, and one of three orders was wrong. In small molecules all four functionals put such tops about 0.2 eV (15%) under CCSD(T)'s, so their agreement doesn't bound the error. A typical value is also unsure by about 0.2 eV (11 to 27%), from the choice of bonds. In films with a metal, a harder search moved values by up to 0.4 eV (about half their size), and a large molecule's typical ones by far more."], "members": [{"member": "amorphous SiBCN with 8% H", "r²SCAN+rVV10": -2.26, "r²SCAN": -1.87, "rev-vdW-DF2": -1.91, "PBE0-D3(BJ)": -2.27}, {"member": "amorphous SiOCN with 11% H", "r²SCAN+rVV10": -1.5, "r²SCAN": -1.11, "rev-vdW-DF2": -1.23, "PBE0-D3(BJ)": -1.39}, {"member": "amorphous Si₂N₂O", "note": "M and X stay bonded.", "r²SCAN+rVV10": -0.87, "r²SCAN": -0.36, "rev-vdW-DF2": -0.6, "PBE0-D3(BJ)": -0.93}, {"member": "hydrogenated amorphous silicon carbonitride (SiCN:H) with 39% H", "r²SCAN+rVV10": -1.91, "r²SCAN": -1.58, "rev-vdW-DF2": -1.6, "PBE0-D3(BJ)": -1.81}, {"member": "hydrogenated amorphous silicon nitride (SiN:H) with 20% H", "note": "With the gas taken from the path's start, the film relaxes to a form 0.13 eV over its first, so energies over the bare film may be too high by as much.", "r²SCAN+rVV10": -1.31, "r²SCAN": -0.87, "rev-vdW-DF2": -0.98, "PBE0-D3(BJ)": -1.4}], "agreement": {"margin": 0.1, "all methods": {"on_each_member's_sign": {"agree": 5, "disagree": 0}, "on_each_pair's_order": {"agree": 9, "disagree": 0, "too_close_to_tell": 1}}, "r²SCAN against r²SCAN+rVV10": {"on_each_member's_sign": {"agree": 5, "disagree": 0}, "on_each_pair's_order": {"agree": 10, "disagree": 0}, "mean_difference": 0.412, "mean_absolute_difference_as_percent_of_the_mean_size": 26.2, "mean_absolute_difference_in_changes_between_members_as_percent_of_their_mean_size": 12.1}, "rev-vdW-DF2 against r²SCAN+rVV10": {"on_each_member's_sign": {"agree": 5, "disagree": 0}, "on_each_pair's_order": {"agree": 10, "disagree": 0}, "mean_difference": 0.306, "mean_absolute_difference_as_percent_of_the_mean_size": 19.5, "mean_absolute_difference_in_changes_between_members_as_percent_of_their_mean_size": 6.5}, "PBE0-D3(BJ) against r²SCAN+rVV10": {"on_each_member's_sign": {"agree": 5, "disagree": 0}, "on_each_pair's_order": {"agree": 9, "disagree": 0, "too_close_to_tell": 1}, "mean_difference": 0.01, "mean_absolute_difference_as_percent_of_the_mean_size": 4.7, "mean_absolute_difference_in_changes_between_members_as_percent_of_their_mean_size": 16.6}}}, {"quantity": "a typical top over the free gas, in eV", "methods_and_checks": ["Plane-wave PAW DFT in VASP 6.6.1, at Γ, in periodic amorphous cells with no surface, which a learned potential quenched or annealed and DFT relaxed. The learned potential PET-MAD searched the bonds, and r²SCAN+rVV10 repeated a few. The other methods are single points at its structures. A molecule H–Y splits across a bond M–X, to give M–Y and X–H. It reacts, with no second one to help it, and energies have no zero-point term. A top is a path's highest saddle, and its barrier counts from the lowest minimum found before it, inside the film. A lowest value is among the few bonds that DFT repeated, and a typical one is a mean over about three near the potential's median. Energies over the free gas include the strain of making room in a cell of fixed volume, which a surface would spare, and which can outweigh the bonds' own energies in a dense film or for a large molecule. At a metal, Y usually ends among several cations, of which M is only one and needn't be the nearest, so a film's different bonds can give much the same products. In a silicate X may have no second Si, so that the reaction there cuts no bridge between two Si. These reactions missed our thin check against measurements: the lowest energies of reaction were about 1.1 eV (530%) too low, the measured ones lay between our lowest and typical ones, and one of three orders was wrong. In small molecules all four functionals put such tops about 0.2 eV (15%) under CCSD(T)'s, so their agreement doesn't bound the error. A typical value is also unsure by about 0.2 eV (11 to 27%), from the choice of bonds. In films with a metal, a harder search moved values by up to 0.4 eV (about half their size), and a large molecule's typical ones by far more."], "members": [{"member": "amorphous SiBCN with 8% H", "note": "It's over 3 bonds. The potential found a path of this reaction's own at only 9 of 24 random bonds. M and X stay bonded at 2 of them.", "r²SCAN+rVV10": 2.67, "r²SCAN": 3.14, "rev-vdW-DF2": 2.66, "PBE0-D3(BJ)": 2.6}, {"member": "amorphous SiOCN with 11% H", "note": "It's over 3 bonds. M and X stay bonded at 2 of them. A doubt at one of them: The path's own end is only 0.16 eV under its top, so the way on to the products' lowest form may pass higher.", "r²SCAN+rVV10": 2.07, "r²SCAN": 2.49, "rev-vdW-DF2": 2.17, "PBE0-D3(BJ)": 2.08}, {"member": "amorphous Si₂N₂O", "note": "It's over 3 bonds. M and X stay bonded at 3 of them.", "r²SCAN+rVV10": 3.11, "r²SCAN": 3.63, "rev-vdW-DF2": 3.15, "PBE0-D3(BJ)": 3.0}, {"member": "hydrogenated amorphous silicon carbonitride (SiCN:H) with 39% H", "note": "It's over 3 bonds. M and X stay bonded at 1 of them.", "r²SCAN": 2.21, "rev-vdW-DF2": 1.79, "PBE0-D3(BJ)": 1.9}, {"member": "hydrogenated amorphous silicon nitride (SiN:H) with 20% H", "note": "It's over 3 bonds. The potential found a path of this reaction's own at only 11 of 24 random bonds. M and X stay bonded at 3 of them. A doubt at one of them: With the gas taken from the path's start, the film relaxes to a form 0.16 eV over its first, so energies over the bare film may be too high by as much, and the barrier off by as much. The path's stretches weren't all joined by saddles' own descents, so it may have a further hump. The path's own end is only 0.00 eV under its top, so the way on to the products' lowest form may pass higher.", "r²SCAN+rVV10": 2.75, "r²SCAN": 3.22, "rev-vdW-DF2": 2.87, "PBE0-D3(BJ)": 2.63}]}, {"quantity": "a typical barrier, in eV"}, {"quantity": "a typical energy of reaction, in eV", "methods_and_checks": ["Plane-wave PAW DFT in VASP 6.6.1, at Γ, in periodic amorphous cells with no surface, which a learned potential quenched or annealed and DFT relaxed. The learned potential PET-MAD searched the bonds, and r²SCAN+rVV10 repeated a few. The other methods are single points at its structures. A molecule H–Y splits across a bond M–X, to give M–Y and X–H. It reacts, with no second one to help it, and energies have no zero-point term. A top is a path's highest saddle, and its barrier counts from the lowest minimum found before it, inside the film. A lowest value is among the few bonds that DFT repeated, and a typical one is a mean over about three near the potential's median. Energies over the free gas include the strain of making room in a cell of fixed volume, which a surface would spare, and which can outweigh the bonds' own energies in a dense film or for a large molecule. At a metal, Y usually ends among several cations, of which M is only one and needn't be the nearest, so a film's different bonds can give much the same products. In a silicate X may have no second Si, so that the reaction there cuts no bridge between two Si. These reactions missed our thin check against measurements: the lowest energies of reaction were about 1.1 eV (530%) too low, the measured ones lay between our lowest and typical ones, and one of three orders was wrong. In small molecules all four functionals put such tops about 0.2 eV (15%) under CCSD(T)'s, so their agreement doesn't bound the error. A typical value is also unsure by about 0.2 eV (11 to 27%), from the choice of bonds. In films with a metal, a harder search moved values by up to 0.4 eV (about half their size), and a large molecule's typical ones by far more."], "members": [{"member": "amorphous SiBCN with 8% H", "note": "It's over 3 bonds. The potential found a path of this reaction's own at only 9 of 24 random bonds. M and X stay bonded at 2 of them.", "r²SCAN+rVV10": 1.62, "r²SCAN": 2.07, "rev-vdW-DF2": 1.72, "PBE0-D3(BJ)": 1.52}, {"member": "amorphous SiOCN with 11% H", "note": "It's over 3 bonds. M and X stay bonded at 2 of them.", "r²SCAN+rVV10": 1.16, "r²SCAN": 1.57, "rev-vdW-DF2": 1.28, "PBE0-D3(BJ)": 1.2}, {"member": "amorphous Si₂N₂O", "note": "It's over 3 bonds. M and X stay bonded at 3 of them.", "r²SCAN+rVV10": 2.11, "r²SCAN": 2.63, "rev-vdW-DF2": 2.17, "PBE0-D3(BJ)": 2.01}, {"member": "hydrogenated amorphous silicon carbonitride (SiCN:H) with 39% H", "note": "It's over 3 bonds. M and X stay bonded at 1 of them.", "r²SCAN+rVV10": 0.9, "r²SCAN": 1.26, "rev-vdW-DF2": 1.0, "PBE0-D3(BJ)": 0.95}, {"member": "hydrogenated amorphous silicon nitride (SiN:H) with 20% H", "note": "It's over 3 bonds. The potential found a path of this reaction's own at only 11 of 24 random bonds. M and X stay bonded at 3 of them. A doubt at one of them: With the gas taken from the path's start, the film relaxes to a form 0.16 eV over its first, so energies over the bare film may be too high by as much, and the barrier off by as much.", "r²SCAN+rVV10": 2.08, "r²SCAN": 2.55, "rev-vdW-DF2": 2.23, "PBE0-D3(BJ)": 1.95}], "agreement": {"margin": 0.1, "all methods": {"on_each_member's_sign": {"agree": 5, "disagree": 0}, "on_each_pair's_order": {"agree": 9, "disagree": 0, "too_close_to_tell": 1}}, "r²SCAN against r²SCAN+rVV10": {"on_each_member's_sign": {"agree": 5, "disagree": 0}, "on_each_pair's_order": {"agree": 9, "disagree": 0, "too_close_to_tell": 1}, "mean_difference": 0.442, "mean_absolute_difference_as_percent_of_the_mean_size": 28.1, "mean_absolute_difference_in_changes_between_members_as_percent_of_their_mean_size": 11.4}, "rev-vdW-DF2 against r²SCAN+rVV10": {"on_each_member's_sign": {"agree": 5, "disagree": 0}, "on_each_pair's_order": {"agree": 9, "disagree": 0, "too_close_to_tell": 1}, "mean_difference": 0.106, "mean_absolute_difference_as_percent_of_the_mean_size": 6.7, "mean_absolute_difference_in_changes_between_members_as_percent_of_their_mean_size": 6.0}, "PBE0-D3(BJ) against r²SCAN+rVV10": {"on_each_member's_sign": {"agree": 5, "disagree": 0}, "on_each_pair's_order": {"agree": 9, "disagree": 0, "too_close_to_tell": 1}, "mean_difference": -0.048, "mean_absolute_difference_as_percent_of_the_mean_size": 5.3, "mean_absolute_difference_in_changes_between_members_as_percent_of_their_mean_size": 15.0}}}]}